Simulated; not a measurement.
{"step": "Al(CH3CH(CH2)CH3)Cl* → AlCl* + CH3CH(CH2)CH3*", "abbreviations": {"CH3CH(CH2)CH3": "isobutyl, C4H9"}, "face": "CoAl(110)", "about": "Part of a network of reactions for the thermal atomic layer deposition of CoAl on itself. The slab was cut from the crystal at rev-vdW-DF2's lattice (a = 2.839 Å), and is 6.2 Å thick, with its lowest 50% of atoms held and Al and Co outermost. It's the face that NiAl and RhAl have lowest in rev-vdW-DF2, and its surface energy is 5% above that of CoAl's own lowest, (210), at the middle of the film's range of chemical potentials. In rev-vdW-DF2's tests of this slab with Cl, CO and an adatom, a finer k-mesh than the energies' moved an energy of adsorption by up to 0.02 eV (0.8%), a wider cell (where the site was the same) by 0.006 eV (0.3%), and more held layers by 0.04 eV (1.9%), where the percentages are of those energies' mean size. The clean slab has no moment in rev-vdW-DF2, but r²SCAN+rVV10 has a magnetic state that is 41 meV an atom lower, which isn't used.", "method": "Plane-wave PAW DFT in our DFT code. rev-vdW-DF2 made the structures and vibrations, from starts that learned potentials proposed, and r²SCAN+rVV10, optB88-vdW and RPBE are single points on those structures. optB88-vdW is close kin to rev-vdW-DF2, so their agreement shows little, and RPBE has no dispersion, so it binds large fragments too weakly. A star marks what is adsorbed. Each fragment is alone in its cell on a clean face, where a film that grows is crowded and rough. Energies are electronic, with no zero-point energy unless they say so. The slab is Al32Co32, with its lowest 32 atoms held, in a cell of 0.91 nm² by 25 Å, with a dipole correction. Its k-mesh is 2×2 shifted for structures and 3×3 shifted for energies, which are extrapolated from a Gaussian smearing of 0.2 eV. Each energy had a search for lower electronic states. rev-vdW-DF2's also tested for a magnet, and the other methods have spin only where it found one. Wavenumbers are with the slab held still, so by the reduced mass the stretch of a bond to one of its atoms is too low, by up to about half where that atom is much the lighter. Reactants and products are each at their lowest found, and apart, from runs that aren't among those timed here. Atoms count as bonded within 1.22 times the sum of their covalent radii plus 0.1 Å, and hollows of different stacking aren't told apart.", "search": "The learned potential PET-MAD began 18 scans and 40 guesses with the bonds half made, and refined the lowest, which it also tried at 24 other places. Another learned potential climbed from 32 copies of the lowest tops. DFT tried 3 of the lowest paths, and a lower one may exist. Moves between sites and conformers are taken to be faster than the step. One calculator jumped between all these structures, which is the likely cause of any warning on its trajectory's energy.", "known_errors": ["Against 15 barriers of small molecules on Ru, Rh, Ir and NiAl, derived from measurements (three are those of functionals that match molecular beams, one of them RPBE), the mean absolute error was 0.41 eV (46% of the mean size) in rev-vdW-DF2, 0.50 (55%) in r²SCAN+rVV10, 0.35 (39%) in optB88-vdW and 0.16 (18%) in RPBE. On average rev-vdW-DF2 put the 7 from the gas 0.56 eV (77%) too low, the 5 splittings on the surface 0.29 eV (31%) too low and the 3 recombinations 0.28 eV (22%) too high. In rev-vdW-DF2, 29 differences between them of over 0.2 eV (0.87 on average) were 58% off, and 86% had the right sign. So rev-vdW-DF2 missed our pass mark (0.2 eV and 25%, with differences under 50% off and 85% right in sign). RPBE met it. Trends between faces are barely tested. No measured case had a halogen, a precursor or a large ligand, or was on Mo or a silicide.", "In all 26 whole reactions that were checked against tabulated enthalpies (of metal halides, carbonyls and RuO₄), all four methods put the way from the gaseous precursor to the film too far uphill, by a mean 1.6 to 1.9 eV a molecule (47% to 57% of the mean size). Their spread doesn't show this error, and how it's shared among the steps is unknown.", "A random 162 steps were searched again on PET-MAD alone, about three times as hard and from another seed. In rev-vdW-DF2 its top was over 0.1 eV lower (about 14% of a typical barrier) in 24, and that much higher in 11. Only 10 of the lower ones were converged saddles that lead to the products, and those were at most 0.5 eV lower.", "As a test of the program alone, VASP made r²SCAN+rVV10 single points on the same structures for 1099 steps of smaller fragments without spin. Its barriers differed from our DFT code's by a mean 0.004 eV (0.6% of their mean size), and by at most 0.03."], "outcome": "The top is a saddle that was converged on DFT's forces, with a negative curvature along its mode. DFT relaxations from its two sides gave the structures before and after it. Those could stop at 0.05 eV/Å, so either may be a shelf and no true minimum.", "top_above_the_reactants_eV": {"rev-vdW-DF2": 0.42, "r²SCAN+rVV10": 0.42, "optB88-vdW": 0.5, "RPBE": 0.57, "range": "0.15 eV, 31% of their mean size (0.08 eV without RPBE)"}, "reaction_energy_eV": {"rev-vdW-DF2": -0.19, "r²SCAN+rVV10": -0.28, "optB88-vdW": -0.05, "RPBE": -0.06, "range": "0.23 eV, 159% of their mean size (0.23 eV without RPBE)", "signs": "agree"}, "rates": {"about": "By transition-state theory, at kT/h over the highest in free energy of the top and the two sides, with no tunnelling, diffusion or count of equivalent paths. Where two fragments meet, a constant is per site, and is to be multiplied by both coverages. The adsorbate's atoms vibrate harmonically on a rigid slab, with imaginary modes and those under 50 cm⁻¹ raised to that, which understates the entropy of what is loosely bound.", "°C": [200, 300, 400], "forward": {"rev-vdW-DF2_zero_point_change_to_the_top_eV": -0.03, "rev-vdW-DF2_prefactor_over_the_top_at_300_°C_per_s": "1.1e+12", "log10_rate_constant_per_s": {"rev-vdW-DF2": [7.9, 8.6, 9.1], "r²SCAN+rVV10": [7.9, 8.6, 9.1], "optB88-vdW": [7.1, 8.0, 8.6], "RPBE": [6.3, 7.3, 8.0], "range": [1.6, 1.3, 1.1], "range_without_RPBE": [0.8, 0.6, 0.5]}}, "backward": {"rev-vdW-DF2_zero_point_change_to_the_top_eV": 0.03, "rev-vdW-DF2_prefactor_over_the_top_at_300_°C_per_s": "1.1e+12", "log10_rate_constant_per_s": {"rev-vdW-DF2": [5.2, 6.4, 7.3], "r²SCAN+rVV10": [4.2, 5.6, 6.5], "optB88-vdW": [6.0, 7.0, 7.8], "RPBE": [5.0, 6.3, 7.1], "range": [1.8, 1.4, 1.3], "range_without_RPBE": [1.8, 1.4, 1.3]}}}, "in_rev-vdW-DF2": {"apart": {"Al(CH3CH(CH2)CH3)Cl*": "Al to 2 Al and 1 Co; Cl to 1 Co", "AlCl*": "Al to 2 Al and 2 Co", "CH3CH(CH2)CH3*": "C to 1 Al and 2 Co"}, "along_the_path": {"before": {"eV_against_the_top_on_the_structures_mesh": -0.06, "parting_Al1–C2_Å": 2.06, "bonded": "Al to 2 Al and 2 Co"}, "top": {"eV_against_the_top_on_the_structures_mesh": 0.0, "parting_Al1–C2_Å": 2.43, "bonded": "Al to 2 Al and 2 Co; C to 1 Co"}, "after": {"eV_against_the_top_on_the_structures_mesh": -0.33, "parting_Al1–C2_Å": 3.4, "bonded": "Al to 2 Al and 2 Co; C to 1 Al and 2 Co; H to 1 Co"}}, "at_the_top": {"bonds_to_the_slab_Å": {"Al1–Co(s)": [2.31, 2.36], "Al1–Al(s)": [2.72, 2.86], "C2–Co(s)": [2.17]}, "own_bonds_Å": {"Al1–C2": 2.43, "C2–C5": 1.55, "C5–C7": 1.53, "C5–C11": 1.53, "Al1–Cl15": 2.13}, "bader_charge_e": 0.42, "bader_charges_e": {"Al1": 1.69, "C2": -0.43, "C5": 0.06, "C7": -0.0, "C11": 0.02, "Cl15": -0.81}, "work_function_eV": {"clean": 5.0, "with_it": 4.75}, "d_band_centre_of_the_bonded_atoms_when_clean_eV": -0.72, "largest_move_of_a_slab_atom_Å": 0.27, "wavenumbers_cm-1": "88i 43 52 67 100 122 145 163 180 212 236 251 285 353 392 498 525 566 792 882 903 938 989 1051 1127 1153 1179 1257 1327 1345 1354 1369 1416 1432 1443 1447 2640 2740 2856 2862 2929 2970 2994 3000 3019", "structure_Å": "Al1 0.00 0.00 1.78; C2 1.13 2.13 2.08; H3 1.59 1.43 2.80; H4 2.02 2.77 1.83; C5 0.16 3.07 2.85; H6 -0.25 3.82 2.14; C7 -1.05 2.38 3.47; H8 -0.76 1.72 4.30; H9 -1.75 3.13 3.87; H10 -1.63 1.79 2.74; C11 0.94 3.87 3.90; H12 1.75 4.45 3.44; H13 0.28 4.57 4.43; H14 1.39 3.19 4.64; Cl15 0.31 -0.81 3.73; Al(s) 1.68 -1.02 -0.10; Al(s) -1.71 1.35 -0.07; Co(s) -0.82 -0.96 -0.15; Co(s) 0.82 1.39 0.06"}}, "run_times": ["a search for a fragment's poses with the learned potential PET-MAD (79 atoms): 844 s on 16 vCPUs (Intel Xeon).", "a search for a step's saddles with the learned potential PET-MAD (79 atoms): 898 s on 16 vCPUs (AMD EPYC).", "rev-vdW-DF2 search for a saddle and its ends in our DFT code, with the learned potential PET-MAD choosing the steps (79 atoms): 2,120 s on 16 vCPUs (Intel Xeon).", "rev-vdW-DF2 relaxation of a slab in our DFT code (64 atoms): 17 s on 16 vCPUs (AMD EPYC).", "rev-vdW-DF2 single point on a slab in our DFT code, with a search for lower electronic states, 3 runs (64 to 79 atoms): 11 to 851 s each on 16 vCPUs (AMD EPYC, Intel Xeon).", "r²SCAN+rVV10 single point on a slab in our DFT code, with a search for lower electronic states, 2 runs (64 to 79 atoms): 66 to 279 s each on 16 vCPUs (AMD EPYC).", "optB88-vdW single point on a slab in our DFT code, with a search for lower electronic states, 2 runs (64 to 79 atoms): 23 to 26 s each on 16 vCPUs (AMD EPYC).", "RPBE single point on a slab in our DFT code, with a search for lower electronic states, 2 runs (64 to 79 atoms): 18 to 21 s each on 16 vCPUs (AMD EPYC).", "searches for saddles and their ends with a learned potential, and not DFT (79 atoms): 24 s on one shared H100.", "rev-vdW-DF2 force constants of an adsorbate by finite differences in our DFT code, 3 runs (79 atoms): 319 to 854 s each on 16 vCPUs (AMD EPYC, Intel Xeon)."]}